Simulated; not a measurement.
{"formula": "OsSbTe", "space_group": "P2_1/c", "property": "large polarons", "method": {"name": "r²SCAN, by Fröhlich's model and Feynman's solution of it, from the band masses, the Born charges and the vibrations at Γ", "program": "dft", "known_error": "In our tests on six simple semiconductors and halides, the electrons' coupling lay within 20% of the value that follows from measurements in five (listed by Devreese, arXiv:cond-mat/0004497) and was half of it in CuCl (whose measured phonon we took from memory), and holes, edges of d or f bands and compounds of Pb, Bi or Po weren't tested."}, "notes": ["Spin–orbit coupling is left out. Where an edge is made of the levels of Os or Sb or Te, other than s levels, it can change that carrier's mass severalfold, and the other values change with the mass.", "Masses are in electron masses, at the polar phonons' energy from each band edge, and α is the Fröhlich coupling. The model leaves out short-range forces, which can trap a carrier whatever its α.", "Here k is in the reciprocal vectors of the cell that is given."], "caution": "Some of these results are doubtful; see the notes after them.", "structure": {"cell": {"a": 6.663, "b": 6.564, "c": 6.734, "beta": 113.63}, "sites": [["Os", "4e", 0.2238, 0.0009, 0.2051], ["Sb", "4e", 0.3598, 0.1391, 0.6154], ["Te", "4e", 0.1534, 0.6345, 0.318]], "relaxed_in": "r²SCAN", "starting_structure": "a calculated one from the Materials Project"}, "values": {"electron_frohlich_coupling": 0.497, "electron_polaron_binding_meV": 13, "electron_polaron_mass_m_e": 1.4, "hole_frohlich_coupling": 0.636, "hole_polaron_binding_meV": 17, "hole_polaron_mass_m_e": 1.5, "mean_longitudinal_polar_phonon_meV": 26}, "ground_state": {"method": "r²SCAN", "program": "dft", "energy_above_hull_meV_per_atom": 0, "magnetic_order": "none"}, "notes_on_the_results": {"notes": ["ε∞ is 17.51 and ε₀ is 26.5, and 1/ε∞ − 1/ε₀, as a mean over directions, is 0.0193. The longitudinal polar modes that screen most lie between 20 and 31 meV.", "Electrons, at Γ: the conductivity mass is 1.3, and α uses ⟨√m⟩² = 1.3. Summed over the polar modes, α is 0.50, and with a mean phonon of 26 meV the length √(ħ/2mω) is 10.6 Å. The polaron is bound by 13.2 meV, and its mass is 1.4.", "Holes, at the zone-boundary point k = (0.5, 0, 0): the conductivity mass is 1.3, and α uses ⟨√m⟩² = 2.1. Summed over the polar modes, α is 0.64, and with a mean phonon of 27 meV the length √(ħ/2mω) is 8.3 Å. The polaron is bound by 17.1 meV, and its mass is 1.5. With the band's anisotropy, the coupling adds to the polaron's mass, to first order, as α = 0.93 would in a round band. By direction and band, the masses run from about 0.58 to 11 or more, so one mass stands for them only roughly.", "Each band within 0.12 eV of an edge is calculated out to 0.4 Å⁻¹ from it, and interpolated smoothly between the calculated directions. The conductivity mass is from the carriers' mean squared speed in those bands, by Boltzmann's weights. Their kT is set to two fifths of the phonons' energy, so that a parabolic band's current would be carried at that energy.", "For the coupling and the range of masses, a band is taken as a parabola in each direction, which understates α and the polaron's mass where it flattens further out. Where it doesn't reach the phonons' energy, the parabola is fitted where it comes nearest to that, and is rough. In the coupling, a split-off band counts by its Boltzmann factor at 300 K, or is left out if it's over 0.04 eV away and flat in some direction. A polaron's mass is the conductivity mass times the factor that Feynman's whole solution gives for the ellipsoid that best fits its band.", "With so narrow a calculated gap, ε∞ and a light band's mass can be far off, and the polarons' values with them.", "The remaining notes are on the crystal's structure and ground state.", "Without spin–orbit coupling, a narrow gap in r²SCAN of a compound of Sb, Te, Hg or Tl can be too wide as well as too narrow."]}, "run_times": {"this_property": ["r²SCAN DFPT Γ-point phonons, permittivity and Born charges with their ground state (12 atoms, 96 k-points, further k-points of its own for the field's response): 63 s on 16 vCPUs (AMD EPYC).", "r²SCAN single point with band energies, 2 runs (12 atoms, 96 k-points, bands at 105 k-points): 12 to 13 s each on 16 vCPUs (AMD EPYC).", "r²SCAN single point with band energies, 3 runs (12 atoms, 96 k-points): from 16 s (bands at 1 k-point) to 19 s (bands at 10 k-points) on 4 vCPUs (AMD EPYC), summing to 51 s.", "Together these used 27 vCPU-minutes."]}}